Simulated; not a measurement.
{"formula": "Sr7TiN6", "space_group": "Pbcn", "property": "refractive index and optical absorption", "method": {"name": "r²SCAN by independent particles, moved to HSE06's gap, without excitons, local fields, phonons or spin–orbit coupling", "program": "dft", "known_error": "In our tests on 54 crystals with direct gaps over 1.2 eV, it missed the refractive index measured below the gap by 3% on average, while Abbe numbers were about a quarter too high, and absorption near the edge was often only half the measured."}, "notes": ["The onsets share the error of HSE06's gap. In our tests on 150 semiconductors to which it gave 1 to 4 eV, HSE06 missed the measured gap by 0.3 eV on average, and was up to about 1 eV too narrow in ionic ones.", "The remaining notes are on the crystal's structure and ground state.", "The gap in r²SCAN is typically 20 to 30% too narrow, by our tests."], "values": {"refractive_index_at_long_wavelengths": 2.38, "electronic_permittivity": 5.69, "refractive_index_at_589_nm": 2.58, "refractive_index_at_589_nm_by_polarisation": {"along a": 2.58, "along b": 2.55, "along c": 2.61}, "birefringence_at_long_wavelengths": 0.032, "birefringence_at_589_nm": 0.068, "abbe_number": null, "onset_of_direct_absorption_at_1_per_μm_eV": 2.73, "onset_above_band_gap_eV": 0.33, "onset_of_direct_absorption_at_10_per_μm_eV": 3.11, "direct_absorption_at_589_nm_per_μm": 0, "efficiency_of_an_ideal_solar_cell_0.5_μm_thick_by_direct_absorption_percent": 8.9}, "structure": {"cell": {"a": 11.635, "b": 6.632, "c": 13.859}, "sites": [["Sr", "4c", 0, 0.0566, 0.25], ["Sr", "8d", 0.0369, 0.2345, 0.5219], ["Sr", "8d", 0.2063, 0.3909, 0.1201], ["Sr", "8d", 0.233, 0.3398, 0.8731], ["Ti", "4c", 0, 0.5627, 0.25], ["N", "8d", 0.0551, 0.3913, 0.3531], ["N", "8d", 0.1255, 0.2621, 0.7072], ["N", "8d", 0.1649, 0.0912, 0.9974]], "relaxed_in": "r²SCAN", "starting_structure": "a calculated one from the Materials Project"}, "ground_state": {"method": "r²SCAN", "program": "dft", "energy_above_hull_meV_per_atom": 0, "magnetic_order": "none"}, "notes_on_the_results": {"notes": ["Every transition is moved up by 0.48 eV, which makes the least direct gap 2.41 eV, as in HSE06. That is also its band gap.", "The transition across r²SCAN's least direct gap, at Γ, is weak: its Kane energy 2|p|²/m is 0.19 eV, as a mean over polarisations (0.44 along a, 0.00 along b and 0.11 along c). That is summed over the 3 transitions within about 0.03 eV of the lowest. The first transition at that point whose mean Kane energy is 1 eV or more lies 0.86 eV higher.", "Direct absorption that is under 1 per μm, but can still matter in a thick piece, begins at the least direct gap of 2.41 eV.", "The polarisations' onsets lie close together: their spread, from where one reaches 1 per μm to where all do, is 0.03 eV.", "Up to 9 eV, the mean ε₂, smoothed by 0.1 eV, has a peak of 7.5 at 4.4 eV.", "The mean index rises by 0.2121 from 656 to 486 nm, for an Abbe number of 7.5, which doesn't count, since the crystal absorbs at or near those wavelengths.", "Sunlight (AM1.5G) offers 7.4 mA/cm² above the band gap of 2.41 eV, of which a film 500 nm thick on a mirror, with no reflection at its front, absorbs 4.6. With only the radiative loss of a perfect absorber with that gap, a film's efficiency would be 8.9%."]}, "run_times": {"this_property": ["HSE06 single point with band energies (56 atoms, 6 k-points, bands at 6 k-points): 78 s on 32 vCPUs (Intel Xeon).", "r²SCAN single point with independent-particle optics (56 atoms, 16 k-points, 8-point k-mesh for the optics, 591 bands, k·p interpolation between the k-points): 3.6 min on 16 vCPUs (Intel Xeon).", "r²SCAN single point with independent-particle optics (56 atoms, 16 k-points, 1 k-point for the optics, 247 empty bands): 37 s on 16 vCPUs (AMD EPYC).", "Together these used 1.8 vCPU-hours."]}}